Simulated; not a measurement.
{"material": "ZrNi₂Ga on Ge(110)", "family": "metallic compounds on silicon and germanium", "design": {"semiconductor": "Ge", "face": "(110)", "contact": "ZrNi2Ga"}, "name": "ZrNi₂Ga on Ge(110)", "semiconductor": "Ge", "semiconductor_face": "(110)", "contact": "ZrNi2Ga", "contact_structure": "relaxed from COD 1522464", "contact_space_group": "Fm-3m", "spin": "none, so any magnetic order is left out", "terminating_element": null, "segregated_element": null, "method": "Periodic cells of alternating semiconductor and contact, each with two interfaces and its own orientation of the contact, which takes the strain. The learned potential PET-MAD chose each cell's endings and arrangement. Our DFT code then relaxed all but the semiconductor's middle in r²SCAN (PAW, 480 eV). A barrier joins r²SCAN's Fermi level to the bulk's HSE06 band edges through the electrostatic potential in that middle, with spin–orbit coupling in the valence edge. It and the interface energy are means of the cell's two interfaces. The interface energy is against the bulk semiconductor and the strained contact, whose strain energy is the learned potential's, at the chemical potentials given, which are in the middle of any range that is left free, and against the pure element for any added atoms. That with no reservoir has each cell at the potentials that favour it least, of those that the two crystals allow. A relaxation has settled once its forces are under 0.12 eV/Å and the next step promises under 0.03 eV, or once they are under 0.35 eV/Å and two steps have gained under 0.03 eV.", "check_against_measurements": {"summary": "This method failed its comparison with measurements on such contacts. Against published barriers of 12 compound contacts on Si and Ge, half of them sputtered nitrides and most with one reading, it was 0.30 eV off (root mean square). The difference between two contacts was 0.36 eV off, which is worse than the 0.26 eV of predicting none, and had the right sign in only 7 of 18 pairs that differ by 0.2 eV or more. Three of the nitrides, including the worst miss, had an amorphous layer at the interface, which the calculation lacks, but it fails without them too. SiGe and interface energies are unchecked. So these values are this method's, and aren't known to be a real contact's.", "properties": {}}, "known_limit": "In the comparison with measurements, six of the seven contacts on Ge whose electron barriers were calculated under 0.35 eV measure 0.49 to 0.60 eV. So a low calculated electron barrier on Ge, or a high one for holes, is probably not a real contact's.", "notes": ["every interface is clean and at 0 K; the search lets the outer 3 to 4 Å of each crystal mix, which for a reactive metal can take up most or all of the contact, as that may be only 11 Å thick", "the search is short and can miss the lowest arrangement, and the barriers have no image lowering or band bending", "the k-mesh is shifted to leave out the zone's centre, so states at a band's very edge aren't sampled; a negative barrier means that the Fermi level lies in the band, and its size is rough", "VASP supplied the band edges' small steps from the k-mesh to the true extrema, and the spin–orbit shift"], "caution": "Some of these results are doubtful; see the notes after them.", "electron_barrier_eV": 0.51, "hole_barrier_eV": 0.14, "hse06_band_gap_eV": 0.65, "interface_energy_J_per_m2": 0.28, "interface_energy_with_no_reservoir_J_per_m2": 1.06, "values_are": "means over the cells", "cells_without_a_result": 0, "barrier_standard_error_eV": 0.12, "barrier_standard_error_is": "from these cells' scatter", "chemical_potentials_against_the_elements_eV": {"Ge": 0.0, "Zr": -0.72, "Ni": -0.36, "Ga": -0.72}, "cells": [{"contact_face": "(100)", "contact_strains_percent": [4.7, -1.3], "area_angstrom2": 113.9, "formula": "Ga24Ge130Ni58Zr26", "electron_barrier_eV": 0.46, "hole_barrier_eV": 0.19, "interface_energy_J_per_m2": 0.55, "rough_electron_barriers_at_the_semiconductors_upper_and_lower_faces_from_the_field_in_its_middle_eV": [0.56, 0.37], "k_mesh": [4, 2, 1], "largest_force_eV_per_angstrom": 0.061, "relaxation_settled": true, "thickest_mixed_layer_angstrom": 1.9, "contact_atoms": 108, "contact_atoms_over_3.6_angstrom_from_the_semiconductors": 61, "structure_from_the_learned_potential": {"lattice_angstrom": [[-8.027, 5.676, 0.0], [-4.013, -11.351, 0.0], [-1.483, -4.757, 39.281]], "species": ["Ni", "Ni", "Ni", "Ni", "Ni", "Ni", "Ni", "Ni", "Ni", "Ni", "Ni", "Ni", "Ga", "Zr", "Ga", "Zr", "Ga", "Ga", "Ga", "Ga", "Zr", "Zr", "Zr", "Zr", "Ni", "Ni", "Ni", "Ni", "Ni", "Ni", "Ni", "Ni", "Ni", "Ge", "Ge", "Ge", "Ge", "Ge", "Ge", "Ge", "Ge", "Ge", "Ge", "Zr", "Zr", "Ge", "Ge", "Ge", "Ge", "Ge", "Ge", "Ge", "Ge", "Ge", "Ge", "Ge", "Ge", "Ge", "Ge", "Ge", "Ge", "Ge", "Ge", "Ge", "Ge", "Ge", "Ge", "Ge", "Ge", "Ge", "Ge", "Ge", "Ge", "Ge", "Ge", "Ge", "Ge", "Ge", "Ge", "Ge", "Ge", "Ge", "Ge", "Ge", "Ge", "Ge", "Ge", "Ge", "Ge", "Ge", "Ge", "Ge", "Ge", "Ge", "Ge", "Ge", "Ge", "Ge", "Ge", "Ge", "Ge", "Ge", "Ge", "Ge", "Ge", "Ge", "Ge", "Ge", "Ge", "Ge", "Ge", "Ge", "Ge", "Ge", "Ge", "Ge", "Ge", "Ge", "Ge", "Ge", "Ge", "Ge", "Ge", "Ge", "Ge", "Ge", "Ge", "Ge", "Ge", "Ge", "Ge", "Ge", "Ge", "Ge", "Ge", "Ge", "Ge", "Ge", "Ge", "Ge", "Ge", "Ge", "Ge", "Ge", "Ge", "Ge", "Ge", "Ge", "Ge", "Ge", "Ge", "Ge", "Ge", "Ge", "Ge", "Ge", "Ge", "Ge", "Ge", "Ge", "Ge", "Ge", "Ge", "Ge", "Ge", "Ni", "Ni", "Ni", "Ni", "Ni", "Ni", "Ni", "Ni", "Ni", "Ni", "Ni", "Ni", "Ni", "Zr", "Zr", "Zr", "Zr", "Zr", "Ga", "Ga", "Ga", "Ga", "Zr", "Ga", "Ga", "Ni", "Ni", "Ni", "Ni", "Ni", "Ni", "Ni", "Ni", "Ni", "Ni", "Ni", "Ni", "Zr", "Zr", "Zr", "Zr", "Zr", "Zr", "Ga", "Ga", "Ga", "Ga", "Ga", "Ga", "Ni", "Ni", "Ni", "Ni", "Ni", "Ni", "Ni", "Ni", "Ni", "Ni", "Ni", "Ni", "Zr", "Zr", "Zr", "Zr", "Zr", "Zr", "Ga", "Ga", "Ga", "Ga", "Ga", "Ga"], "cartesian_positions_angstrom": [[-6.09, -2.984, -16.603], [-4.169, -6.85, -16.805], [-5.335, -9.447, -16.965], [-7.246, 3.821, -16.745], [-3.112, -4.095, -16.566], [-8.662, 0.645, -16.301], [-8.039, -8.386, -16.643], [-9.744, -4.648, -16.367], [-5.001, -0.61, -16.263], [-7.253, -5.722, -16.597], [-9.206, -1.983, -16.541], [-2.491, -1.298, -16.235], [-5.172, -5.005, -15.446], [-6.178, 1.606, -15.477], [-7.282, -1.064, -15.261], [-0.336, 0.081, -15.317], [-3.26, 0.925, -15.427], [-11.197, -3.005, -15.402], [-9.364, -6.806, -15.346], [-9.052, 2.753, -15.178], [-5.992, -7.754, -14.974], [-4.205, -2.377, -14.638], [-2.358, -5.956, -14.672], [-7.941, -3.839, -14.697], [-10.185, -4.912, -13.822], [-7.173, 3.573, -13.855], [-4.243, 2.794, -13.877], [-8.115, 0.962, -13.642], [-1.901, -1.292, -13.454], [-6.256, -5.511, -13.353], [-4.126, -4.608, -13.285], [-6.077, -0.861, -13.207], [-4.107, -9.057, -13.182], [-2.249, 1.221, -13.125], [-8.439, -6.215, -12.965], [-2.155, -3.622, -12.764], [-4.287, -6.831, -12.46], [-5.939, 1.597, -12.712], [-7.931, 5.48, -12.561], [-6.048, -3.179, -12.481], [-8.294, -1.079, -12.385], [-9.935, -3.09, -12.318], [-3.908, -0.799, -12.277], [-6.736, -7.837, -11.695], [-8.083, 2.943, -11.407], [-6.042, -4.177, -10.17], [-4.084, -5.718, -10.175], [-7.999, -5.736, -10.177], [-2.053, -4.259, -10.098], [-1.961, 1.486, -10.024], [-8.085, -0.093, -10.076], [-9.94, -4.196, -10.054], [-11.988, -5.605, -10.033], [-6.027, 1.361, -10.099], [-3.935, 0.015, -9.956], [-6.042, -2.865, -8.067], [-4.013, -7.062, -8.065], [-8.018, 4.224, -8.048], [-8.002, -7.066, -8.059], [-2.035, -2.854, -8.046], [-5.99, 2.828, -8.058], [-6.001, -8.496, -7.996], [-10.034, -2.821, -8.024], [-8.03, -1.426, -8.01], [-4.048, -1.447, -8.009], [-6.02, -4.257, -6.02], [-6.02, 1.419, -6.02], [-2.007, -4.257, -6.02], [-2.007, 1.419, -6.02], [-10.033, -4.257, -6.02], [-4.013, 0.0, -6.02], [-8.027, -5.676, -6.02], [0.0, 0.0, -6.02], [-4.013, -5.676, -6.02], [-8.027, 0.0, -6.02], [-4.013, -1.419, -4.013], [-8.027, -7.095, -4.013], [-8.027, 4.257, -4.013], [-4.013, -7.095, -4.013], [-8.027, -1.419, -4.013], [-6.02, -8.514, -4.013], [-6.02, -2.838, -4.013], [-10.033, -2.838, -4.013], [-2.007, -2.838, -4.013], [-6.02, 2.838, -4.013], [-2.007, 1.419, -2.007], [-6.02, -4.257, -2.007], [-10.033, -4.257, -2.007], [-2.007, -4.257, -2.007], [-6.02, 1.419, -2.007], [-4.013, -5.676, -2.007], [-4.013, 0.0, -2.007], [-8.027, 0.0, -2.007], [0.0, 0.0, -2.007], [-8.027, -5.676, -2.007], [-4.013, -7.095, 0.0], [-4.013, -1.419, 0.0], [-8.027, -1.419, 0.0], [-8.027, 4.257, 0.0], [-8.027, -7.095, 0.0], [-2.007, -2.838, 0.0], [-6.02, -8.514, 0.0], [-6.02, 2.838, 0.0], [-10.033, -2.838, 0.0], [-6.02, -2.838, 0.0], [-2.007, -4.257, 2.007], [-2.007, 1.419, 2.007], [-6.02, 1.419, 2.007], [-10.033, -4.257, 2.007], [-6.02, -4.257, 2.007], [0.0, 0.0, 2.007], [-4.013, -5.676, 2.007], [-8.027, -5.676, 2.007], [-8.027, 0.0, 2.007], [-4.013, 0.0, 2.007], [-8.027, 4.257, 4.013], [-4.013, -7.095, 4.013], [-8.027, -7.095, 4.013], [-8.027, -1.419, 4.013], [-4.013, -1.419, 4.013], [-10.033, -2.838, 4.013], [-2.007, -2.838, 4.013], [-6.02, -2.838, 4.013], [-6.02, 2.838, 4.013], [-6.02, -8.514, 4.013], [-10.033, -4.257, 6.02], [-2.007, -4.257, 6.02], [-6.02, -4.257, 6.02], [-6.02, 1.419, 6.02], [-2.007, 1.419, 6.02], [-8.027, 0.0, 6.02], [0.0, 0.0, 6.02], [-4.013, 0.0, 6.02], [-8.027, -5.676, 6.02], [-4.013, -5.676, 6.02], [-4.028, -7.156, 7.953], [-6.051, 2.928, 7.973], [-10.022, -2.799, 7.975], [-3.988, -1.497, 8.006], [-6.09, -8.48, 8.0], [-7.972, -1.462, 8.02], [-8.071, -7.033, 8.054], [-5.984, -2.895, 8.054], [-8.058, 4.33, 8.123], [-1.972, -2.909, 8.129], [-6.014, 1.453, 9.886], [-4.084, -0.055, 9.964], [-2.137, 1.441, 9.977], [-8.143, -5.547, 10.03], [-7.891, -0.082, 10.05], [-4.01, -5.928, 10.036], [-5.955, -4.395, 10.02], [-10.045, -3.971, 10.096], [-4.023, -11.154, 10.113], [-1.969, -4.474, 10.121], [-4.235, -1.003, 12.275], [-4.408, -7.269, 12.144], [-6.07, 2.293, 12.198], [-6.549, -8.933, 12.21], [-9.634, -2.763, 12.355], [-8.589, -6.134, 12.376], [-5.52, -3.916, 12.386], [-7.284, -0.559, 12.469], [-0.177, -0.361, 12.526], [-1.788, -3.949, 12.542], [-6.279, -6.265, 13.349], [-7.733, -4.087, 13.216], [-2.39, -0.138, 13.398], [-10.274, -4.686, 13.481], [-3.737, -5.323, 13.201], [-9.418, -0.594, 13.402], [-4.568, -9.479, 13.219], [-3.483, -2.789, 13.588], [-6.597, 4.119, 13.597], [-7.745, 1.632, 13.653], [-8.307, -8.175, 13.401], [-5.931, -1.983, 13.742], [-5.153, 0.666, 13.758], [-1.065, -2.017, 14.789], [-3.242, -7.763, 14.721], [-2.843, 1.774, 15.068], [-8.732, -5.972, 15.175], [-5.19, -4.22, 15.116], [-3.998, -1.008, 15.224], [-2.168, -4.872, 15.156], [-5.857, 2.558, 15.309], [-3.898, -10.525, 15.331], [-7.2, -0.248, 15.339], [-7.967, -3.039, 15.271], [-5.997, -6.889, 15.628], [-8.004, 1.945, 16.482], [-7.903, -7.839, 16.944], [-3.976, -6.036, 16.779], [-3.122, -3.027, 16.426], [-5.782, -2.127, 16.61], [-1.817, -0.136, 16.623], [-4.913, -8.72, 16.855], [-9.942, -4.004, 16.637], [-7.1, 4.479, 16.371], [-9.482, -1.358, 16.228], [-4.811, 0.857, 16.705], [-6.985, -4.845, 16.919], [-1.889, -5.002, 17.942], [-7.987, -2.696, 18.044], [-5.94, -6.767, 18.472], [-3.805, -10.772, 18.26], [-6.076, 2.775, 18.252], [-3.848, -1.138, 18.122], [-8.877, -5.809, 18.186], [-2.776, 1.664, 18.146], [-1.035, -2.102, 17.981], [-6.707, -0.086, 18.166], [-4.822, -3.973, 18.131], [-2.898, -7.838, 18.099], [-8.145, 1.603, 19.307], [-5.762, -2.006, 19.665], [-3.689, -5.898, 19.576], [-9.83, -3.932, 19.57], [-8.039, -7.843, 19.626], [-1.898, -0.337, 19.63], [-6.946, -4.467, 19.448], [-4.53, -8.692, 19.732], [-6.393, 4.759, 19.994], [-4.702, 0.867, 19.598], [-2.84, -3.039, 19.627], [-8.846, -0.917, 19.757], [-2.671, -7.744, 21.231], [-8.477, -5.638, 21.228], [-2.647, 1.751, 21.039], [-0.538, -2.17, 20.998], [-6.776, 0.098, 21.061], [-4.908, -4.055, 21.104], [-5.572, 2.805, 21.349], [-3.796, -1.002, 21.113], [-1.894, -4.841, 21.069], [-7.738, -2.758, 21.01], [-5.567, -6.922, 21.338], [-3.687, -10.622, 21.241]]}, "structure_relaxed_in_r2scan": {"lattice_angstrom": [[-8.027, 5.676, 0.0], [-4.013, -11.351, 0.0], [-1.387, -4.726, 39.177]], "species": ["Ni", "Ni", "Ni", "Ni", "Ni", "Ni", "Ni", "Ni", "Ni", "Ni", "Ni", "Ni", "Ga", "Zr", "Ga", "Zr", "Ga", "Ga", "Ga", "Ga", "Zr", "Zr", "Zr", "Zr", "Ni", "Ni", "Ni", "Ni", "Ni", "Ni", "Ni", "Ni", "Ni", "Ge", "Ge", "Ge", "Ge", "Ge", "Ge", "Ge", "Ge", "Ge", "Ge", "Zr", "Zr", "Ge", "Ge", "Ge", "Ge", "Ge", "Ge", "Ge", "Ge", "Ge", "Ge", "Ge", "Ge", "Ge", "Ge", "Ge", "Ge", "Ge", "Ge", "Ge", "Ge", "Ge", "Ge", "Ge", "Ge", "Ge", "Ge", "Ge", "Ge", "Ge", "Ge", "Ge", "Ge", "Ge", "Ge", "Ge", "Ge", "Ge", "Ge", "Ge", "Ge", "Ge", "Ge", "Ge", "Ge", "Ge", "Ge", "Ge", "Ge", "Ge", "Ge", "Ge", "Ge", "Ge", "Ge", "Ge", "Ge", "Ge", "Ge", "Ge", "Ge", "Ge", "Ge", "Ge", "Ge", "Ge", "Ge", "Ge", "Ge", "Ge", "Ge", "Ge", "Ge", "Ge", "Ge", "Ge", "Ge", "Ge", "Ge", "Ge", "Ge", "Ge", "Ge", "Ge", "Ge", "Ge", "Ge", "Ge", "Ge", "Ge", "Ge", "Ge", "Ge", "Ge", "Ge", "Ge", "Ge", "Ge", "Ge", "Ge", "Ge", "Ge", "Ge", "Ge", "Ge", "Ge", "Ge", "Ge", "Ge", "Ge", "Ge", "Ge", "Ge", "Ge", "Ge", "Ge", "Ge", "Ge", "Ge", "Ge", "Ge", "Ni", "Ni", "Ni", "Ni", "Ni", "Ni", "Ni", "Ni", "Ni", "Ni", "Ni", "Ni", "Ni", "Zr", "Zr", "Zr", "Zr", "Zr", "Ga", "Ga", "Ga", "Ga", "Zr", "Ga", "Ga", "Ni", "Ni", "Ni", "Ni", "Ni", "Ni", "Ni", "Ni", "Ni", "Ni", "Ni", "Ni", "Zr", "Zr", "Zr", "Zr", "Zr", "Zr", "Ga", "Ga", "Ga", "Ga", "Ga", "Ga", "Ni", "Ni", "Ni", "Ni", "Ni", "Ni", "Ni", "Ni", "Ni", "Ni", "Ni", "Ni", "Zr", "Zr", "Zr", "Zr", "Zr", "Zr", "Ga", "Ga", "Ga", "Ga", "Ga", "Ga"], "cartesian_positions_angstrom": [[-6.099, -2.986, -16.55], [-4.22, -6.879, -16.813], [-5.354, -9.426, -16.912], [-7.397, 3.741, -16.625], [-3.142, -4.105, -16.635], [-8.563, 0.724, -16.431], [-7.979, -8.315, -16.391], [-9.685, -4.628, -16.222], [-5.007, -0.606, -16.184], [-7.251, -5.694, -16.369], [-9.196, -1.963, -16.495], [-2.434, -1.186, -16.382], [-5.125, -4.996, -15.394], [-6.122, 1.621, -15.338], [-7.325, -1.011, -15.243], [-0.334, 0.134, -15.228], [-3.256, 0.913, -15.327], [-11.173, -2.966, -15.358], [-9.508, -6.84, -15.209], [-9.191, 2.74, -15.233], [-5.932, -7.754, -14.887], [-4.176, -2.39, -14.646], [-2.324, -5.883, -14.715], [-7.916, -3.754, -14.549], [-10.142, -4.956, -13.73], [-7.372, 3.547, -13.845], [-4.18, 2.749, -13.72], [-8.11, 0.996, -13.652], [-1.909, -1.216, -13.39], [-6.187, -5.516, -13.329], [-4.042, -4.596, -13.238], [-6.107, -0.863, -13.22], [-4.02, -9.084, -13.144], [-2.198, 1.284, -13.07], [-8.334, -6.247, -12.971], [-2.089, -3.552, -12.781], [-4.189, -6.832, -12.521], [-6.035, 1.748, -12.619], [-7.896, 5.44, -12.492], [-5.898, -3.19, -12.457], [-8.326, -1.087, -12.454], [-9.887, -3.102, -12.279], [-3.946, -0.808, -12.316], [-6.612, -7.753, -11.57], [-8.17, 2.949, -11.172], [-6.046, -4.186, -10.154], [-4.119, -5.747, -10.18], [-8.015, -5.737, -10.159], [-2.091, -4.33, -10.095], [-1.978, 1.455, -10.007], [-8.095, -0.148, -10.109], [-9.912, -4.176, -10.021], [-11.972, -5.556, -10.005], [-6.036, 1.291, -10.084], [-3.945, -0.022, -9.978], [-6.041, -2.871, -8.055], [-4.014, -7.066, -8.059], [-8.021, 4.22, -8.061], [-8.018, -7.075, -8.059], [-2.031, -2.881, -8.068], [-6.003, 2.818, -8.084], [-6.006, -8.497, -7.988], [-10.031, -2.814, -7.999], [-8.026, -1.428, -8.0], [-4.04, -1.462, -8.008], [-6.02, -4.257, -6.02], [-6.02, 1.419, -6.02], [-2.007, -4.257, -6.02], [-2.007, 1.419, -6.02], [-10.033, -4.257, -6.02], [-4.013, 0.0, -6.02], [-8.027, -5.676, -6.02], [0.0, 0.0, -6.02], [-4.013, -5.676, -6.02], [-8.027, 0.0, -6.02], [-4.013, -1.419, -4.013], [-8.027, -7.095, -4.013], [-8.027, 4.257, -4.013], [-4.013, -7.095, -4.013], [-8.027, -1.419, -4.013], [-6.02, -8.514, -4.013], [-6.02, -2.838, -4.013], [-10.033, -2.838, -4.013], [-2.007, -2.838, -4.013], [-6.02, 2.838, -4.013], [-2.007, 1.419, -2.007], [-6.02, -4.257, -2.007], [-10.033, -4.257, -2.007], [-2.007, -4.257, -2.007], [-6.02, 1.419, -2.007], [-4.013, -5.676, -2.007], [-4.013, 0.0, -2.007], [-8.027, 0.0, -2.007], [0.0, 0.0, -2.007], [-8.027, -5.676, -2.007], [-4.013, -7.095, 0.0], [-4.013, -1.419, 0.0], [-8.027, -1.419, 0.0], [-8.027, 4.257, 0.0], [-8.027, -7.095, 0.0], [-2.007, -2.838, 0.0], [-6.02, -8.514, 0.0], [-6.02, 2.838, 0.0], [-10.033, -2.838, 0.0], [-6.02, -2.838, 0.0], [-2.007, -4.257, 2.007], [-2.007, 1.419, 2.007], [-6.02, 1.419, 2.007], [-10.033, -4.257, 2.007], [-6.02, -4.257, 2.007], [0.0, 0.0, 2.007], [-4.013, -5.676, 2.007], [-8.027, -5.676, 2.007], [-8.027, 0.0, 2.007], [-4.013, 0.0, 2.007], [-8.027, 4.257, 4.013], [-4.013, -7.095, 4.013], [-8.027, -7.095, 4.013], [-8.027, -1.419, 4.013], [-4.013, -1.419, 4.013], [-10.033, -2.838, 4.013], [-2.007, -2.838, 4.013], [-6.02, -2.838, 4.013], [-6.02, 2.838, 4.013], [-6.02, -8.514, 4.013], [-10.033, -4.257, 6.02], [-2.007, -4.257, 6.02], [-6.02, -4.257, 6.02], [-6.02, 1.419, 6.02], [-2.007, 1.419, 6.02], [-8.027, 0.0, 6.02], [0.0, 0.0, 6.02], [-4.013, 0.0, 6.02], [-8.027, -5.676, 6.02], [-4.013, -5.676, 6.02], [-4.029, -7.167, 7.924], [-6.04, 2.928, 7.974], [-10.016, -2.795, 7.967], [-3.979, -1.491, 8.018], [-6.089, -8.488, 7.991], [-7.966, -1.467, 8.01], [-8.063, -7.032, 8.049], [-5.978, -2.894, 8.053], [-8.047, 4.338, 8.133], [-1.96, -2.902, 8.132], [-6.004, 1.43, 9.875], [-4.054, -0.048, 9.99], [-2.114, 1.481, 9.996], [-8.152, -5.535, 10.023], [-7.886, -0.103, 10.039], [-3.994, -5.916, 9.976], [-5.951, -4.407, 10.013], [-10.029, -3.938, 10.098], [-4.004, -11.113, 10.125], [-1.96, -4.486, 10.112], [-4.248, -0.988, 12.303], [-4.38, -7.226, 12.071], [-6.081, 2.245, 12.178], [-6.502, -8.686, 12.128], [-9.672, -2.809, 12.408], [-8.58, -6.135, 12.374], [-5.52, -3.956, 12.391], [-7.363, -0.662, 12.445], [-0.138, -0.339, 12.54], [-1.823, -4.005, 12.54], [-6.292, -6.369, 13.331], [-7.711, -4.113, 13.219], [-2.38, -0.126, 13.388], [-10.266, -4.689, 13.625], [-3.752, -5.32, 13.234], [-9.44, -0.61, 13.444], [-4.591, -9.476, 13.13], [-3.493, -2.799, 13.572], [-6.586, 4.084, 13.569], [-7.749, 1.599, 13.621], [-8.342, -8.212, 13.344], [-5.943, -1.98, 13.728], [-5.115, 0.673, 13.794], [-1.102, -2.038, 14.71], [-3.321, -7.752, 14.68], [-2.864, 1.821, 15.008], [-8.671, -6.048, 15.179], [-5.202, -4.215, 15.119], [-4.004, -1.049, 15.237], [-2.176, -4.878, 15.187], [-5.88, 2.548, 15.304], [-4.025, -10.498, 15.288], [-7.212, -0.239, 15.31], [-7.996, -3.035, 15.254], [-5.99, -6.869, 15.634], [-8.089, 1.936, 16.411], [-7.886, -7.915, 16.929], [-3.965, -6.037, 16.77], [-3.067, -3.033, 16.475], [-5.831, -2.099, 16.642], [-1.879, -0.167, 16.578], [-4.949, -8.723, 16.857], [-9.977, -4.06, 16.501], [-7.192, 4.482, 16.235], [-9.526, -1.372, 16.17], [-4.775, 0.844, 16.652], [-7.016, -4.726, 16.888], [-1.891, -5.054, 17.991], [-8.113, -2.639, 18.048], [-5.99, -6.751, 18.421], [-3.798, -10.799, 18.182], [-6.11, 2.825, 18.172], [-3.861, -1.137, 18.133], [-8.853, -5.808, 18.132], [-2.738, 1.625, 18.137], [-1.038, -2.12, 17.951], [-6.711, -0.056, 18.139], [-4.807, -3.971, 18.101], [-2.952, -7.864, 18.047], [-8.102, 1.606, 19.291], [-5.912, -1.976, 19.516], [-3.819, -5.834, 19.582], [-9.851, -4.015, 19.553], [-8.037, -7.892, 19.557], [-1.844, -0.37, 19.618], [-6.926, -4.394, 19.393], [-4.613, -8.726, 19.646], [-6.351, 4.753, 19.944], [-4.736, 0.908, 19.507], [-2.777, -3.028, 19.599], [-8.608, -0.804, 19.856], [-2.654, -7.715, 21.038], [-8.37, -5.674, 21.132], [-2.664, 1.745, 21.008], [-0.438, -2.203, 20.96], [-6.654, 0.097, 21.144], [-4.912, -3.915, 21.082], [-5.519, 2.801, 21.312], [-3.807, -0.984, 21.066], [-1.931, -4.846, 21.068], [-7.792, -2.794, 21.028], [-5.541, -6.881, 21.265], [-3.651, -10.629, 21.159]]}}, {"contact_face": "(110)", "contact_strains_percent": [-6.4, -6.4], "area_angstrom2": 45.6, "formula": "Ga10Ge48Ni20Zr15", "electron_barrier_eV": 0.74, "hole_barrier_eV": -0.09, "interface_energy_J_per_m2": -0.34, "rough_electron_barriers_at_the_semiconductors_upper_and_lower_faces_from_the_field_in_its_middle_eV": [0.86, 0.63], "depth_of_the_deepest_atom_whose_bonding_differs_from_the_bulks_angstrom": 6.0, "k_mesh": [4, 4, 1], "largest_force_eV_per_angstrom": 0.053, "relaxation_settled": true, "thickest_mixed_layer_angstrom": 2.4, "contact_atoms": 45, "contact_atoms_over_3.6_angstrom_from_the_semiconductors": 26, "structure_from_the_learned_potential": {"lattice_angstrom": [[4.013, 5.676, 0.0], [-4.013, 5.676, 0.0], [1.605, 0.661, 38.252]], "species": ["Ga", "Ni", "Ni", "Ni", "Ni", "Zr", "Zr", "Ga", "Ga", "Ga", "Zr", "Zr", "Ni", "Ni", "Ge", "Ge", "Ge", "Ge", "Zr", "Zr", "Ge", "Ge", "Ge", "Ge", "Ge", "Ge", "Ge", "Ge", "Ge", "Ge", "Ge", "Ge", "Ge", "Ge", "Ge", "Ge", "Ge", "Ge", "Ge", "Ge", "Ge", "Ge", "Ge", "Ge", "Ge", "Ge", "Ge", "Ge", "Ge", "Ge", "Ge", "Ge", "Ge", "Ge", "Ge", "Ge", "Ge", "Ge", "Ge", "Ge", "Ge", "Ge", "Zr", "Zr", "Zr", "Ge", "Ge", "Ni", "Ni", "Ni", "Ni", "Zr", "Zr", "Ni", "Ni", "Ga", "Ga", "Ni", "Ni", "Zr", "Zr", "Ga", "Ga", "Ni", "Ni", "Ni", "Ni", "Zr", "Zr", "Ga", "Ga", "Ni", "Ni"], "cartesian_positions_angstrom": [[-1.51, 3.707, -16.378], [-3.581, 4.633, -16.908], [0.518, 5.215, -16.44], [0.472, 7.889, -16.426], [0.572, 2.807, -16.927], [2.827, 6.581, -16.046], [-1.825, 6.516, -15.958], [2.496, 3.726, -15.831], [0.558, 6.573, -14.33], [0.409, 0.928, -13.737], [0.829, 9.48, -14.139], [0.136, 3.686, -14.112], [-1.456, 8.12, -13.59], [2.427, 5.08, -13.426], [-1.646, 1.802, -12.761], [-1.444, 5.745, -13.037], [-0.444, 9.269, -11.637], [1.085, 4.373, -11.588], [1.688, 1.71, -10.933], [-1.612, 4.033, -10.978], [2.277, 7.06, -10.047], [4.155, 5.428, -9.865], [0.018, 6.039, -9.876], [0.112, 4.305, -8.043], [2.082, 8.573, -7.996], [1.975, 2.624, -8.218], [-0.069, 9.769, -7.89], [-2.007, 7.095, -6.02], [2.007, 7.095, -6.02], [-4.013, 5.676, -6.02], [0.0, 5.676, -6.02], [0.0, 9.932, -4.013], [0.0, 4.257, -4.013], [-2.007, 8.514, -4.013], [-2.007, 2.838, -4.013], [-2.007, 7.095, -2.007], [2.007, 7.095, -2.007], [-4.013, 5.676, -2.007], [0.0, 5.676, -2.007], [0.0, 9.932, 0.0], [0.0, 4.257, 0.0], [-2.007, 8.514, 0.0], [-2.007, 2.838, 0.0], [-2.007, 7.095, 2.007], [2.007, 7.095, 2.007], [-4.013, 5.676, 2.007], [0.0, 5.676, 2.007], [0.0, 9.932, 4.013], [0.0, 4.257, 4.013], [-2.007, 8.514, 4.013], [-2.007, 2.838, 4.013], [-2.007, 7.095, 6.02], [2.007, 7.095, 6.02], [-4.013, 5.676, 6.02], [0.0, 5.676, 6.02], [0.226, 9.718, 7.864], [-0.273, 3.987, 7.852], [2.005, 2.915, 7.967], [-0.154, 0.185, 9.561], [0.208, 5.606, 9.688], [1.972, 7.256, 10.011], [-1.908, 7.218, 10.029], [-2.117, 4.262, 10.122], [0.112, 1.146, 12.165], [0.039, 6.762, 12.271], [0.115, 3.989, 11.918], [0.075, 9.704, 12.459], [-1.891, 8.413, 12.061], [2.056, 8.339, 12.149], [0.096, 2.314, 15.179], [0.116, 8.58, 14.663], [1.782, 4.291, 14.191], [-1.591, 4.317, 14.21], [0.086, 6.196, 15.087], [0.094, 11.238, 14.525], [-1.941, 7.134, 14.273], [2.124, 7.115, 14.287], [-1.953, 5.794, 16.447], [2.152, 5.781, 16.409], [0.138, 7.194, 17.617], [0.076, 1.424, 17.651], [0.1, 9.989, 16.646], [0.109, 4.296, 16.689], [-1.853, 8.489, 16.436], [2.072, 8.523, 16.43], [0.172, 8.698, 20.05], [0.096, 2.955, 19.916], [-1.903, 4.338, 18.82], [2.111, 4.393, 18.81], [-1.892, 7.214, 19.752], [2.114, 7.212, 19.785], [0.028, 11.359, 20.05], [0.116, 5.81, 19.945]]}, "structure_relaxed_in_r2scan": {"lattice_angstrom": [[4.013, 5.676, 0.0], [-4.013, 5.676, 0.0], [1.589, 0.71, 38.236]], "species": ["Ga", "Ni", "Ni", "Ni", "Ni", "Zr", "Zr", "Ga", "Ga", "Ga", "Zr", "Zr", "Ni", "Ni", "Ge", "Ge", "Ge", "Ge", "Zr", "Zr", "Ge", "Ge", "Ge", "Ge", "Ge", "Ge", "Ge", "Ge", "Ge", "Ge", "Ge", "Ge", "Ge", "Ge", "Ge", "Ge", "Ge", "Ge", "Ge", "Ge", "Ge", "Ge", "Ge", "Ge", "Ge", "Ge", "Ge", "Ge", "Ge", "Ge", "Ge", "Ge", "Ge", "Ge", "Ge", "Ge", "Ge", "Ge", "Ge", "Ge", "Ge", "Ge", "Zr", "Zr", "Zr", "Ge", "Ge", "Ni", "Ni", "Ni", "Ni", "Zr", "Zr", "Ni", "Ni", "Ga", "Ga", "Ni", "Ni", "Zr", "Zr", "Ga", "Ga", "Ni", "Ni", "Ni", "Ni", "Zr", "Zr", "Ga", "Ga", "Ni", "Ni"], "cartesian_positions_angstrom": [[-1.483, 3.686, -16.325], [-3.56, 4.605, -16.904], [0.537, 5.172, -16.465], [0.489, 7.864, -16.492], [0.593, 2.768, -16.934], [2.852, 6.535, -16.003], [-1.826, 6.489, -15.937], [2.518, 3.687, -15.841], [0.56, 6.552, -14.375], [0.425, 0.887, -13.729], [0.814, 9.429, -14.156], [0.186, 3.639, -14.097], [-1.41, 8.061, -13.576], [2.425, 5.065, -13.416], [-1.641, 1.784, -12.794], [-1.416, 5.704, -13.055], [-0.447, 9.282, -11.619], [1.088, 4.396, -11.568], [1.693, 1.695, -10.982], [-1.582, 4.008, -10.985], [2.291, 7.046, -10.02], [4.201, 5.413, -9.846], [0.029, 6.039, -9.885], [0.111, 4.314, -8.03], [2.068, 8.587, -7.994], [1.941, 2.616, -8.234], [-0.103, 9.764, -7.879], [-2.007, 7.095, -6.02], [2.007, 7.095, -6.02], [-4.013, 5.676, -6.02], [0.0, 5.676, -6.02], [0.0, 9.932, -4.013], [0.0, 4.257, -4.013], [-2.007, 8.514, -4.013], [-2.007, 2.838, -4.013], [-2.007, 7.095, -2.007], [2.007, 7.095, -2.007], [-4.013, 5.676, -2.007], [0.0, 5.676, -2.007], [0.0, 9.932, 0.0], [0.0, 4.257, 0.0], [-2.007, 8.514, 0.0], [-2.007, 2.838, 0.0], [-2.007, 7.095, 2.007], [2.007, 7.095, 2.007], [-4.013, 5.676, 2.007], [0.0, 5.676, 2.007], [0.0, 9.932, 4.013], [0.0, 4.257, 4.013], [-2.007, 8.514, 4.013], [-2.007, 2.838, 4.013], [-2.007, 7.095, 6.02], [2.007, 7.095, 6.02], [-4.013, 5.676, 6.02], [0.0, 5.676, 6.02], [0.172, 9.748, 7.889], [-0.245, 4.023, 7.869], [1.994, 2.911, 7.96], [-0.144, 0.142, 9.675], [0.207, 5.648, 9.722], [1.994, 7.256, 9.988], [-1.916, 7.263, 10.033], [-2.072, 4.222, 10.03], [0.095, 1.211, 12.201], [0.059, 6.802, 12.293], [0.141, 4.046, 11.872], [0.066, 9.744, 12.421], [-1.886, 8.439, 12.066], [2.067, 8.434, 12.103], [0.085, 2.313, 15.185], [0.1, 8.603, 14.692], [1.803, 4.319, 14.173], [-1.608, 4.334, 14.168], [0.085, 6.218, 15.078], [0.092, 11.262, 14.512], [-1.94, 7.159, 14.25], [2.109, 7.157, 14.254], [-1.984, 5.855, 16.399], [2.157, 5.872, 16.389], [0.103, 7.219, 17.637], [0.095, 1.466, 17.676], [0.083, 10.02, 16.627], [0.096, 4.328, 16.602], [-1.867, 8.499, 16.434], [2.059, 8.526, 16.432], [0.169, 8.704, 20.015], [0.079, 3.014, 19.939], [-1.906, 4.348, 18.761], [2.091, 4.389, 18.751], [-1.906, 7.217, 19.809], [2.12, 7.207, 19.755], [0.02, 11.326, 20.038], [0.118, 5.783, 19.937]]}}, {"contact_face": "(100)", "contact_strains_percent": [-0.7, -6.4], "area_angstrom2": 68.3, "formula": "Ga16Ge78Ni28Zr19", "electron_barrier_eV": 0.32, "hole_barrier_eV": 0.33, "interface_energy_J_per_m2": 0.62, "depth_of_the_deepest_atom_whose_bonding_differs_from_the_bulks_angstrom": 4.1, "k_mesh": [6, 2, 1], "largest_force_eV_per_angstrom": 0.104, "relaxation_settled": true, "thickest_mixed_layer_angstrom": 2.2, "contact_atoms": 63, "contact_atoms_over_3.6_angstrom_from_the_semiconductors": 42, "structure_from_the_learned_potential": {"lattice_angstrom": [[0.0, 5.676, 0.0], [-12.04, 0.0, 0.0], [3.033, 0.865, 39.172]], "species": ["Ni", "Ni", "Ni", "Ni", "Ni", "Ni", "Ni", "Ni", "Ga", "Ga", "Ga", "Ga", "Zr", "Zr", "Zr", "Zr", "Ni", "Ni", "Ge", "Ge", "Ni", "Ge", "Ge", "Ni", "Ge", "Ge", "Ge", "Zr", "Ge", "Zr", "Ge", "Ge", "Ge", "Ge", "Ge", "Ge", "Ge", "Ge", "Ge", "Ge", "Ge", "Ge", "Ge", "Ge", "Ge", "Ge", "Ge", "Ge", "Ge", "Ge", "Ge", "Ge", "Ge", "Ge", "Ge", "Ge", "Ge", "Ge", "Ge", "Ge", "Ge", "Ge", "Ge", "Ge", "Ge", "Ge", "Ge", "Ge", "Ge", "Ge", "Ge", "Ge", "Ge", "Ge", "Ge", "Ge", "Ge", "Ge", "Ge", "Ge", "Ge", "Ge", "Ge", "Ge", "Ge", "Ge", "Ge", "Ge", "Ge", "Ge", "Ge", "Ge", "Ge", "Ge", "Ge", "Zr", "Ge", "Ge", "Ge", "Ge", "Ge", "Zr", "Zr", "Zr", "Zr", "Ga", "Ga", "Ga", "Ga", "Ni", "Ni", "Ni", "Ni", "Ni", "Ni", "Ni", "Ni", "Ga", "Ga", "Zr", "Zr", "Zr", "Zr", "Ga", "Ga", "Ni", "Ni", "Ni", "Ni", "Ni", "Ni", "Ni", "Ni", "Zr", "Zr", "Zr", "Zr", "Ga", "Ga", "Ga", "Ga"], "cartesian_positions_angstrom": [[-9.567, 1.765, -16.726], [-9.602, 4.744, -16.691], [-0.554, 1.769, -16.622], [-6.523, 4.63, -16.415], [-0.518, 4.701, -16.539], [-3.463, 1.825, -16.326], [-3.416, 4.54, -16.326], [-6.519, 1.812, -16.339], [-11.048, 3.181, -15.469], [-8.067, 0.45, -15.182], [-5.035, 3.092, -15.004], [-1.95, 0.432, -15.049], [-8.268, 3.36, -14.814], [-1.804, 3.24, -14.635], [-4.921, 0.187, -14.585], [-10.985, 0.326, -14.646], [-6.788, 1.835, -13.599], [-10.956, 3.004, -13.17], [-9.14, 1.437, -12.815], [-0.691, 1.487, -12.767], [-3.063, 1.302, -12.805], [-5.696, 3.844, -12.612], [-3.072, 4.503, -12.398], [-7.234, 5.512, -12.194], [-9.434, 4.59, -12.401], [-0.307, 4.659, -12.298], [-5.288, 1.159, -11.932], [-7.552, 2.702, -10.969], [-1.74, 1.531, -10.275], [-4.076, 2.873, -10.279], [-9.955, 1.477, -10.059], [-7.966, 5.631, -9.982], [-3.777, 5.711, -10.088], [-11.918, 5.636, -10.025], [-6.085, 2.602, -8.266], [-1.982, 2.833, -8.039], [-10.029, 2.848, -8.009], [-7.963, 4.195, -7.996], [0.014, 4.263, -8.003], [-4.075, 4.241, -7.955], [-2.007, 1.419, -6.02], [-10.033, 1.419, -6.02], [-6.02, 1.419, -6.02], [0.0, 0.0, -6.02], [-8.027, 0.0, -6.02], [-4.013, 0.0, -6.02], [0.0, 4.257, -4.013], [-8.027, 4.257, -4.013], [-4.013, 4.257, -4.013], [-10.033, 2.838, -4.013], [-6.02, 2.838, -4.013], [-2.007, 2.838, -4.013], [-10.033, 1.419, -2.007], [-6.02, 1.419, -2.007], [-2.007, 1.419, -2.007], [-8.027, 0.0, -2.007], [-4.013, 0.0, -2.007], [0.0, 0.0, -2.007], [-8.027, 4.257, 0.0], [-4.013, 4.257, 0.0], [0.0, 4.257, 0.0], [-6.02, 2.838, 0.0], [-2.007, 2.838, 0.0], [-10.033, 2.838, 0.0], [-6.02, 1.419, 2.007], [-2.007, 1.419, 2.007], [-10.033, 1.419, 2.007], [-4.013, 0.0, 2.007], [0.0, 0.0, 2.007], [-8.027, 0.0, 2.007], [-4.013, 4.257, 4.013], [0.0, 4.257, 4.013], [-8.027, 4.257, 4.013], [-2.007, 2.838, 4.013], [-10.033, 2.838, 4.013], [-6.02, 2.838, 4.013], [-2.007, 1.419, 6.02], [-10.033, 1.419, 6.02], [-6.02, 1.419, 6.02], [0.0, 0.0, 6.02], [-8.027, 0.0, 6.02], [-4.013, 0.0, 6.02], [-8.028, 4.138, 7.908], [-2.01, 2.86, 8.047], [-5.977, 2.815, 8.048], [-10.078, 2.815, 8.05], [-4.002, 4.296, 8.074], [-0.016, 4.295, 8.077], [-8.025, 5.581, 9.829], [-6.015, 1.43, 10.086], [-10.041, 1.422, 10.083], [-2.008, 1.472, 10.089], [-4.001, 5.703, 10.12], [-0.017, 5.701, 10.124], [-8.037, 4.209, 11.901], [-8.023, 1.358, 12.176], [-2.018, 2.752, 12.22], [-0.018, 4.548, 12.322], [-4.0, 4.558, 12.322], [-10.255, 2.877, 12.319], [-5.809, 2.894, 12.332], [-10.945, 1.167, 14.457], [-5.097, 1.177, 14.456], [-2.011, 4.173, 14.476], [-8.015, 4.094, 14.617], [-2.014, 1.313, 14.714], [-5.06, 4.03, 14.895], [-10.981, 4.028, 14.885], [-8.019, 1.23, 14.964], [-0.465, 2.61, 16.112], [-3.554, 2.615, 16.144], [-3.567, 5.56, 16.191], [-0.463, 5.55, 16.177], [-9.579, 5.51, 16.302], [-6.444, 5.526, 16.297], [-6.476, 2.602, 16.35], [-9.553, 2.602, 16.341], [-1.999, 4.088, 17.715], [-8.027, 4.057, 17.846], [-1.998, 1.255, 17.787], [-11.119, 4.069, 17.859], [-4.945, 4.09, 17.896], [-8.017, 1.208, 17.967], [-4.955, 1.254, 17.886], [-11.09, 1.242, 17.835], [-6.365, 5.525, 19.514], [-3.339, 2.719, 19.435], [-0.596, 5.488, 19.447], [-9.691, 2.62, 19.46], [-9.731, 5.528, 19.44], [-6.414, 2.668, 19.502], [-3.35, 5.467, 19.472], [-0.605, 2.673, 19.47], [-11.15, 1.225, 21.076], [-8.066, 4.122, 20.864], [-4.86, 1.27, 21.014], [-1.967, 4.083, 21.174], [-8.071, 1.274, 20.994], [-4.958, 4.096, 21.12], [-1.977, 1.25, 21.23], [-11.056, 4.07, 21.101]]}, "structure_relaxed_in_r2scan": {"lattice_angstrom": [[0.0, 5.676, 0.0], [-12.04, 0.0, 0.0], [3.167, 0.904, 39.154]], "species": ["Ni", "Ni", "Ni", "Ni", "Ni", "Ni", "Ni", "Ni", "Ga", "Ga", "Ga", "Ga", "Zr", "Zr", "Zr", "Zr", "Ni", "Ni", "Ge", "Ge", "Ni", "Ge", "Ge", "Ni", "Ge", "Ge", "Ge", "Zr", "Ge", "Zr", "Ge", "Ge", "Ge", "Ge", "Ge", "Ge", "Ge", "Ge", "Ge", "Ge", "Ge", "Ge", "Ge", "Ge", "Ge", "Ge", "Ge", "Ge", "Ge", "Ge", "Ge", "Ge", "Ge", "Ge", "Ge", "Ge", "Ge", "Ge", "Ge", "Ge", "Ge", "Ge", "Ge", "Ge", "Ge", "Ge", "Ge", "Ge", "Ge", "Ge", "Ge", "Ge", "Ge", "Ge", "Ge", "Ge", "Ge", "Ge", "Ge", "Ge", "Ge", "Ge", "Ge", "Ge", "Ge", "Ge", "Ge", "Ge", "Ge", "Ge", "Ge", "Ge", "Ge", "Ge", "Ge", "Zr", "Ge", "Ge", "Ge", "Ge", "Ge", "Zr", "Zr", "Zr", "Zr", "Ga", "Ga", "Ga", "Ga", "Ni", "Ni", "Ni", "Ni", "Ni", "Ni", "Ni", "Ni", "Ga", "Ga", "Zr", "Zr", "Zr", "Zr", "Ga", "Ga", "Ni", "Ni", "Ni", "Ni", "Ni", "Ni", "Ni", "Ni", "Zr", "Zr", "Zr", "Zr", "Ga", "Ga", "Ga", "Ga"], "cartesian_positions_angstrom": [[-9.759, 1.724, -16.6], [-9.778, 4.793, -16.596], [-0.675, 1.795, -16.622], [-6.823, 4.586, -16.348], [-0.644, 4.712, -16.584], [-3.519, 1.915, -16.093], [-3.578, 4.532, -16.196], [-6.838, 1.866, -16.256], [-11.224, 3.227, -15.376], [-8.282, 0.4, -15.003], [-5.227, 3.059, -14.88], [-2.017, 0.429, -15.016], [-8.489, 3.319, -14.714], [-1.89, 3.305, -14.548], [-5.215, 0.181, -14.613], [-11.169, 0.415, -14.542], [-7.012, 1.842, -13.479], [-11.191, 3.108, -13.052], [-9.393, 1.583, -12.544], [-1.009, 1.705, -12.477], [-3.348, 1.461, -13.197], [-5.8, 3.925, -12.572], [-3.215, 4.833, -12.313], [-7.378, 5.555, -12.021], [-9.514, 4.646, -12.467], [-0.53, 4.8, -12.283], [-5.376, 1.181, -11.918], [-7.525, 2.805, -10.835], [-1.7, 1.521, -9.992], [-4.058, 2.921, -10.388], [-9.886, 1.234, -9.939], [-7.658, 5.84, -9.725], [-3.835, 5.838, -9.902], [-11.959, 5.559, -9.984], [-6.015, 2.486, -8.338], [-1.945, 2.903, -7.96], [-9.992, 2.821, -8.05], [-7.899, 4.153, -7.98], [0.079, 4.239, -7.963], [-4.024, 4.251, -7.964], [-2.007, 1.419, -6.02], [-10.033, 1.419, -6.02], [-6.02, 1.419, -6.02], [0.0, 0.0, -6.02], [-8.027, 0.0, -6.02], [-4.013, 0.0, -6.02], [0.0, 4.257, -4.013], [-8.027, 4.257, -4.013], [-4.013, 4.257, -4.013], [-10.033, 2.838, -4.013], [-6.02, 2.838, -4.013], [-2.007, 2.838, -4.013], [-10.033, 1.419, -2.007], [-6.02, 1.419, -2.007], [-2.007, 1.419, -2.007], [-8.027, 0.0, -2.007], [-4.013, 0.0, -2.007], [0.0, 0.0, -2.007], [-8.027, 4.257, 0.0], [-4.013, 4.257, 0.0], [0.0, 4.257, 0.0], [-6.02, 2.838, 0.0], [-2.007, 2.838, 0.0], [-10.033, 2.838, 0.0], [-6.02, 1.419, 2.007], [-2.007, 1.419, 2.007], [-10.033, 1.419, 2.007], [-4.013, 0.0, 2.007], [0.0, 0.0, 2.007], [-8.027, 0.0, 2.007], [-4.013, 4.257, 4.013], [0.0, 4.257, 4.013], [-8.027, 4.257, 4.013], [-2.007, 2.838, 4.013], [-10.033, 2.838, 4.013], [-6.02, 2.838, 4.013], [-2.007, 1.419, 6.02], [-10.033, 1.419, 6.02], [-6.02, 1.419, 6.02], [0.0, 0.0, 6.02], [-8.027, 0.0, 6.02], [-4.013, 0.0, 6.02], [-8.02, 4.164, 7.93], [-2.002, 2.842, 8.049], [-5.983, 2.824, 8.021], [-10.058, 2.824, 8.016], [-3.99, 4.282, 8.063], [-0.013, 4.278, 8.059], [-8.014, 5.583, 9.886], [-5.974, 1.407, 10.02], [-10.06, 1.397, 10.004], [-1.996, 1.491, 10.119], [-3.965, 5.666, 10.122], [-0.03, 5.662, 10.114], [-8.018, 4.171, 11.959], [-8.005, 1.295, 12.306], [-1.983, 2.816, 12.225], [0.093, 4.591, 12.364], [-4.078, 4.61, 12.381], [-10.207, 2.825, 12.099], [-5.811, 2.839, 12.14], [-10.911, 1.2, 14.403], [-5.136, 1.188, 14.437], [-1.99, 4.17, 14.518], [-7.996, 4.167, 14.712], [-1.964, 1.3, 14.669], [-5.052, 4.054, 14.933], [-10.986, 4.064, 14.902], [-8.0, 1.298, 15.013], [-0.394, 2.568, 16.151], [-3.554, 2.544, 16.112], [-3.553, 5.616, 16.165], [-0.379, 5.612, 16.202], [-9.614, 5.564, 16.323], [-6.417, 5.568, 16.409], [-6.423, 2.623, 16.43], [-9.605, 2.636, 16.351], [-1.957, 4.101, 17.654], [-8.031, 4.096, 17.865], [-1.99, 1.26, 17.796], [-11.094, 4.12, 17.929], [-4.836, 4.115, 17.903], [-8.068, 1.253, 18.008], [-4.905, 1.28, 17.925], [-11.11, 1.285, 17.93], [-6.36, 5.508, 19.436], [-3.297, 2.731, 19.514], [-0.651, 5.476, 19.518], [-9.727, 2.641, 19.592], [-9.754, 5.627, 19.598], [-6.385, 2.741, 19.441], [-3.312, 5.504, 19.547], [-0.662, 2.752, 19.495], [-11.264, 1.302, 21.148], [-8.03, 4.162, 20.906], [-4.93, 1.3, 21.039], [-1.984, 4.084, 21.319], [-8.061, 1.317, 21.006], [-4.981, 4.127, 21.126], [-2.053, 1.256, 21.372], [-11.101, 4.134, 21.185]]}}], "notes_on_the_results": {"notes": ["at hole barriers under 0.02 eV the Fermi level is inside r²SCAN's own valence band, whose holes may hold the barrier up", "in all of its cells the two crystals have mixed, so the interface isn't abrupt: the barrier there is that of the mixed layer found, and not of the contact's own crystal and face, and the interface energy includes the heat of that reaction, as far as this thin cell and short search let it go", "the search could add or remove atoms at the chemical potentials given, as if from a reservoir, and the interface energy includes what that gained; had the two crystals been their only source, with pure elements left over, the same cells would give 1.06 J/m², or less if those elements reacted in turn"]}, "run_times": ["structure search with the learned potential PET-MAD, 4 runs (93 to 238 atoms): 475 to 1,253 s each on 16 vCPUs (AMD EPYC, Intel Xeon).", "r²SCAN relaxation in our DFT code (238 atoms): 417 s on 60 vCPUs (AMD EPYC).", "r²SCAN single point in our DFT code (238 atoms): 1,022 s on 60 vCPUs (AMD EPYC).", "r²SCAN relaxation in our DFT code, 2 runs (93 to 141 atoms): 107 to 623 s each on 16 vCPUs (AMD EPYC).", "r²SCAN single point in our DFT code, 2 runs (93 to 141 atoms): 123 to 666 s each on 16 vCPUs (AMD EPYC, Intel Xeon)."]}